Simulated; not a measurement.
{"series": "Ge in place of C at the dislocations of diamond", "what_changes": "the dislocation", "about": "These values are gathered from the members' own records, and the series may have further members that aren't given here. A pair of members is compared in the methods that have both. The methods disagree on it if two put it in opposite orders, each by more than any stated margin, and it's otherwise too close to tell if one is within that margin. Signs are counted likewise. A percentage is null where the mean size is within the margin. Agreement between methods doesn't show that they're right.", "quantities": [{"quantity": "the binding energy at the best place found, with the Fermi level at mid-gap unless a note says otherwise, in eV (positive for attraction)", "methods_and_checks": ["Plane-wave PAW DFT, on periodic arrays of dislocations 1 to 4 nm apart. r²SCAN relaxed the structures, and the other methods are single points. This kind of calculation missed its small check against measurements. In Si, r²SCAN binds neutral O 44% and neutral B 90% more strongly than measured, and neutral Au 53% more weakly, though measurements average over sites. A weaker check of sites, mostly against images of nitride alloys, passed with 9 of 10: in eight cases in GaN, AlN and diamond (four from one experiment) r²SCAN puts the solute on the observed side of the core, as its size alone would, and in GaN it picks the dislocation that gathers more Al, but not the one that gathers more Mg. Binding energies in other hosts, and the charge levels, are unchecked."], "members": [{"member": "30° Shockley partial", "r²SCAN": 2.1, "HSE06": 2.14, "dielectric-dependent r²SCAN hybrid": 2.14}, {"member": "90° Shockley partial (double period)", "r²SCAN": 3.18, "HSE06": 3.23, "dielectric-dependent r²SCAN hybrid": 3.25}, {"member": "Frank partial of interstitial type", "r²SCAN": 3.98, "HSE06": 4.02, "dielectric-dependent r²SCAN hybrid": 4.04}, {"member": "perfect 60° dislocation (glide set)", "r²SCAN": 4.94, "HSE06": 4.97, "dielectric-dependent r²SCAN hybrid": 5.02}, {"member": "Lomer edge dislocation", "note": "Its record lists doubts.", "r²SCAN": 5.52, "HSE06": 5.6, "dielectric-dependent r²SCAN hybrid": 5.62}], "agreement": {"margin": 0.03, "all methods": {"on_each_member's_sign": {"agree": 5, "disagree": 0}, "on_each_pair's_order": {"agree": 10, "disagree": 0}}, "HSE06 against r²SCAN": {"on_each_member's_sign": {"agree": 5, "disagree": 0}, "on_each_pair's_order": {"agree": 10, "disagree": 0}, "mean_difference": 0.048, "mean_absolute_difference_as_percent_of_the_mean_size": 1.2, "mean_absolute_difference_in_changes_between_members_as_percent_of_their_mean_size": 1.3}, "dielectric-dependent r²SCAN hybrid against r²SCAN": {"on_each_member's_sign": {"agree": 5, "disagree": 0}, "on_each_pair's_order": {"agree": 10, "disagree": 0}, "mean_difference": 0.07, "mean_absolute_difference_as_percent_of_the_mean_size": 1.8, "mean_absolute_difference_in_changes_between_members_as_percent_of_their_mean_size": 1.6}}}]}